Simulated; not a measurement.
{"formula": "LiPt2Al", "space_group": "I4/mmm", "property": "Bader charges", "method": {"name": "r²SCAN, with Bader's analysis of the density", "program": "our DFT code", "known_error": "In our tests on over 100 crystals, our DFT code's and VASP's mean charges of an element differed by 0.01 e in the median, and by about 0.3 e at most, in perchlorates, where our DFT code's match a calculation with all the electrons."}, "notes": ["A Bader charge is not an oxidation state: in a salt it's usually smaller, and in an alloy it also counts how the atoms share the space.", "Our own script averages the atoms' charges, and gives any maximum of the density on a bond between two like atoms of a non-metal or metalloid to those atoms.", "Electrons between the atoms, as in an electride, count as an atom's unless the density has a maximum there.", "The values leave out spin–orbit coupling."], "structure": {"cell": {"a": 4.074, "c": 6.427}, "sites": [["Li", "2a", 0, 0, 0], ["Pt", "4d", 0, 0.5, 0.25], ["Al", "2b", 0, 0, 0.5]], "relaxed_in": "r²SCAN", "starting_structure": "a calculated one from the Open Quantum Materials Database"}, "values": {"mean_charges_e": {"Li": 0.85, "Pt": -1.51, "Al": 2.18}, "mean_basin_volumes_Å3": {"Li": 2.8, "Pt": 22.9, "Al": 4.8}}, "ground_state": {"method": "r²SCAN", "program": "our DFT code", "energy_above_hull_meV_per_atom": 0, "magnetic_order": "none"}, "run_times": {"this_property": ["Our DFT code, r²SCAN single point with Bader charges (4 atoms, 16×16×16 k-mesh): 26 s on 4 vCPUs (Intel Xeon)."]}}